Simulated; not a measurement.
{"property": "capture of carriers at a defect's level", "host": "β-Si₃N₄", "formula": "Si3N4", "space_group": "P6_3/m", "defect": "O on a site of N next to an interstitial O", "symbol": "O_N–O_i", "level": "(0/-1)", "lies_on": "site 1 of N's 2 kinds (3 Si at a mean 1.73 Å in the crystal)", "series": ["Capture at the levels of O_N–O_i in β-Si₃N₄", "Capture at the (0/-1) level of O_N in β-Si₃N₄, alone and with a neighbouring defect", "Capture at the (0/-1) level of O_i in β-Si₃N₄, alone and with a neighbouring defect"], "method": "Every value is calculated by DFT, and not measured, in our plane-wave PAW DFT code. Each is under its method's name: the screened hybrid HSE06; DD-r²SCAN, which is r²SCAN with a share of 1/ε∞ = 0.248 of unscreened exact exchange; the middle-range hybrid HISS; or plain r²SCAN, whose gap is too narrow. The cell has 168 sites, on r²SCAN's lattice, with one mean-value k-point and smooth cutoffs centred on 510 eV (HSE06 and HISS) and 540 eV (DD-r²SCAN and r²SCAN). Each charge's start came from a search of many sites, shapes and spins in r²SCAN and HSE06, on an earlier build. HSE06 relaxed those starts. To find two states that a downhill path joins, one charge's structure is then given the other charge and relaxed. Each method relaxed both states at those spins, and followed each along the line through the minima, with closed shells kept unpolarised. Lower electronic states were searched for at both minima's structures, and not at the other points. The points take a looser SCF tolerance than the default, which moved a test's energy by under 0.2 meV. Where the carrier leaves its orbital on the defect, the difference of the two curves is extended as a straight line. Levels have Kumagai and Oba's correction (Phys. Rev. B 89, 195205), and count from that method's own band edges. The ions beyond the cell are added, as a second vibration that a point charge displaces, to the relaxation energies, Huang–Rhys factors, light, barriers and cross-sections. Cross-sections follow Alkauskas, Yan and Van de Walle (Phys. Rev. B 90, 075202), on each method's anharmonic curves. All take HSE06's electron–phonon coupling with the bands within 26 meV of the edge, uncorrected for the cell's charge, and a point charge's Sommerfeld factor at HSE06's harmonic mean mass. That analysis is by our own code. There is no spin–orbit coupling, dispersion term, vibrational entropy or narrowing of the gap by vibrations.", "lab_check": {"result": "This kind missed most of the marks that were set before it was compared with measurements. Only its levels passed. The figures are HSE06's, mostly for Si, Ge and GaN, and no gate oxide or silicon nitride was checked.", "levels": "Passed in HSE06 and DD-r²SCAN, and missed in the other two. 55 of 57 were found, and missed by 0.13 eV on average (10% of the gap), and by up to 0.67. DD-r²SCAN's missed by 0.13, HISS's by 0.18 and r²SCAN's by 0.28. Differences within a host missed by 0.14 eV, which is 90% of their mean size, though those over 0.2 eV had the right sign in 93% of pairs. The only three in oxides (Ga₂O₃ and ZnO) were all about 0.4 eV too shallow (34 to 71% of their depth). HSE06's gaps of GaN and AlN are 8% too narrow, and the other hybrids' 5 to 16% too wide. Oxides' gaps may be further off.", "relaxation_energies": "Missed. 20 were too large by 0.17 eV on average (53% of the measured mean), as an offset and not a factor, and the other hybrids' were larger still. In GaN about 0.07 eV of that comes from how the measured ones are defined. Changes within a host were good to 28%, and those over 0.1 eV had the right sign in 96% of pairs. Ten phonon energies were 37% too low, largely as they leave out the ions beyond the cell.", "light": "Missed. All 16 energies were too low, by 0.45 eV on average (17%; DD-r²SCAN's missed by 12% and HISS's by 11%) and by up to 1.3 in ZnO, though changes over 0.2 eV within a host all had the right sign. Ten widths in GaN were within 11% on average, but their order was unreliable.", "cross_sections": "Missed badly. 30 of 44 got a value. The 16 that release under three times their relaxation energy were off by a median factor of 10, and by up to 10⁵. The other 14 were off by a median factor of about 6,000, and by up to 10¹⁰ or more, nearly all too low, as were all 7 at attractive centres.", "barriers": "Missed. The cross-sections' own had a value for only 11, which missed by 0.02 eV on average, or as much as their size. Of the 16 classical barriers on the curves, 8 were under 0.1 eV, and the rest were 0.12 to 2.3 eV. So a high barrier or a small cross-section here doesn't show that the real capture is slow."}, "known_error": "A random sample, of 69 levels of 25 defects, was repeated in HSE06 in a cell about twice as large, at one k-point. In gaps over 2 eV the levels moved by 0.3% of the gap on average, the relaxation energies by 1.5% of their mean and the barriers by 5% of theirs. In narrower gaps those were 1.3%, 7% and 27%, the last mostly in a few cases. Cross-sections typically moved under twofold, but at worst by over 10⁵ (in Ge). By the later, fuller set of those repeats, about one in nine distances between the minima, and one in seven Huang–Rhys factors, moved by 10% or more. Searching 26 crossings in all coordinates changed their barriers by about 20% of their mean, and lowered 5 by over 0.1 eV. In a small cell, VASP's HSE06 repeated 172 sums of the two relaxation energies to 0.3% of their mean in the wider gaps, and to 0.5% in the narrower. In one more it ended in another electronic state, and was 55% higher. A barrier that rests on an extended curve is rough. Searching 61 defects again, with three times the random moves, found a lower state at 7 of their 183 stable charges (4%).", "definitions": "Q is the mass-weighted distance along the straight line from the higher charge's minimum (x = 0) to the lower's (x = 1). A charge's relaxation energy is its energy at the other's structure above its own minimum. Its phonon energy is from the cell's curvature along Q about that minimum, and its Huang–Rhys factor counts the phonons in its relaxation. A barrier on the curves is the least classical energy at which the two states meet, with the carrier at its band's edge. Tunnelling or a crossing off the line can make a real activation energy far lower, and a repulsive centre's field adds to it. Marcus's is (released − λ)²/4λ, for the mean relaxation energy λ, where the two are within twofold. A capture is inverted if it releases more than the final charge's relaxation energy. Light's energies are vertical ones, between the level and that band's edge. They're given where they lie in the gap and both charges keep the carrier on the defect, and don't show that it glows. A width is at half height, for a Gaussian. It takes one vibration along the line for all those in the cell, and so is narrower than they would give wherever soft and stiff ones both take part. A cross-section is for direct capture by many phonons alone, into one final structure, and is the coefficient over √(3kT/m), with the density-of-states mass. It leaves out capture through excited or hydrogen-like states, other vibrations, Auger capture and light, so a real one can be far larger. The carrier is taken to be in its band, though many oxides trap holes by themselves. A host's atom between the sites, with an empty site beside it, has sometimes just swung aside by about 1 Å, with its bonds whole. A small v is a vacancy.", "band_gap_eV": {"HSE06": 5.77, "DD-r²SCAN": 6.95, "HISS": 6.62, "r²SCAN": 4.99}, "level_above_valence_band_eV": {"HSE06": 1.29, "DD-r²SCAN": 1.92, "HISS": 1.77, "r²SCAN": 0.78}, "distance_between_the_minima_u½Å": {"HSE06": 3.11, "DD-r²SCAN": 3.27, "HISS": 3.22, "r²SCAN": 3.0}, "longest_move_of_an_atom_Å": {"HSE06": 0.38, "DD-r²SCAN": 0.41, "HISS": 0.39, "r²SCAN": 0.36}, "part_of_each_relaxation_energy_from_ions_beyond_the_cell_eV": 0.21, "states": [{"charge": 0, "net_spin_μB": 1, "structure_in_HSE06": "One Si lies between the sites, with 1 O at 1.63 Å and 3 N at 1.71 to 1.73 Å. One O lies between the sites, with 1 Si at 1.63 Å. One O lies on a 3-fold site of N, with 2 Si at 1.64 to 1.65 Å. A 4-fold site of Si is empty, 1.00 Å from the Si, 2.63 Å from the O and 1.93 Å from the O.", "relaxation_is_a_rough_one_from_an_extended_curve_in": "HSE06, DD-r²SCAN, HISS and r²SCAN", "relaxation_energy_eV": {"HSE06": 1.46, "DD-r²SCAN": 1.69, "HISS": 1.75, "r²SCAN": 1.27}, "phonon_energy_meV": {"HSE06": 40, "DD-r²SCAN": 42, "HISS": 42, "r²SCAN": 39}, "Huang_Rhys_factor": {"HSE06": 33.0, "DD-r²SCAN": 37.0, "HISS": 38.0, "r²SCAN": 29.0}}, {"charge": -1, "net_spin_μB": 0, "structure_in_HSE06": "One Si lies between the sites, with 1 O at 1.60 Å and 3 N at 1.73 to 1.75 Å. One O lies between the sites, with 2 Si at 1.60 to 1.92 Å. One O lies on a 3-fold site of N, with 2 Si at 1.64 Å. A 4-fold site of Si is empty, 1.24 Å from the Si, 2.84 Å from the O and 1.94 Å from the O.", "relaxation_energy_eV": {"HSE06": 1.43, "DD-r²SCAN": 1.41, "HISS": 1.45, "r²SCAN": 1.26}, "phonon_energy_meV": {"HSE06": 41, "DD-r²SCAN": 41, "HISS": 41, "r²SCAN": 38}, "Huang_Rhys_factor": {"HSE06": 32.0, "DD-r²SCAN": 31.0, "HISS": 32.0, "r²SCAN": 29.0}}], "electron_capture": {"reaction": "O_N–O_i(0) + e⁻ → O_N–O_i(-1)", "centre": "neutral", "energy_released_eV": {"HSE06": 4.47, "DD-r²SCAN": 5.03, "HISS": 4.86, "r²SCAN": 4.2}, "barrier_on_the_curves_eV": {"HSE06": "over 2.5", "DD-r²SCAN": "over 2.5", "HISS": "over 2.5", "r²SCAN": "over 2.5"}, "Marcus's_barrier_eV": {"HSE06": 1.59, "DD-r²SCAN": 1.95, "HISS": 1.66, "r²SCAN": 1.71}, "emitted_light_eV": {"HSE06": 3.04, "DD-r²SCAN": 3.62, "HISS": 3.41, "r²SCAN": 2.94}, "its_width_at_0_K_eV": {"HSE06": 0.56, "DD-r²SCAN": 0.54, "HISS": 0.56, "r²SCAN": 0.54}, "doubts_on_the_cross_section": "In HSE06 the capture releases over three times its relaxation energy, where one vibration gives far too little, and other routes usually take over.", "direct_multiphonon_cross_section_at_300_K_cm²": {"HSE06": "under 1e-24", "DD-r²SCAN": "under 1e-24", "HISS": "under 1e-24", "r²SCAN": "under 1e-24"}, "in_HSE06": {"coupling_eV_per_u½Å": 0.022, "coupling_taken_at": "O_N–O_i(0)", "Sommerfeld_factor_at_300_K": 1.0}}, "hole_capture": {"reaction": "O_N–O_i(-1) + h⁺ → O_N–O_i(0)", "centre": "attractive", "energy_released_eV": {"HSE06": 1.29, "DD-r²SCAN": 1.92, "HISS": 1.77, "r²SCAN": 0.78}, "barrier_rests_on_an_extended_curve_in": "HSE06, DD-r²SCAN, HISS and r²SCAN", "barrier_on_the_curves_eV": {"HSE06": 0.01, "DD-r²SCAN": 0.01, "HISS": 0.0, "r²SCAN": 0.06}, "Marcus's_barrier_eV": {"HSE06": 0.0, "DD-r²SCAN": 0.02, "HISS": 0.0, "r²SCAN": 0.05}, "absorbed_light_that_frees_the_carrier_eV": {"HSE06": 2.72, "DD-r²SCAN": 3.33, "HISS": 3.22, "r²SCAN": 2.04}, "doubts_on_the_cross_section": "A value over 4.2e-14 cm² passes what s-wave scattering allows at 300 K, so it only shows that the capture is very fast.", "direct_multiphonon_cross_section_at_300_K_cm²": {"HSE06": 2.5e-13, "DD-r²SCAN": 2.2e-13, "HISS": 2.9e-13, "r²SCAN": 4.1e-14}, "its_range_among_the_hybrids_in_decades": 0.1, "in_HSE06": {"coupling_eV_per_u½Å": 0.027, "coupling_taken_at": "O_N–O_i(0)", "Sommerfeld_factor_at_300_K": 21.0, "coefficient_at_300_K_cm³_per_s": 2.9e-06, "cross_section_cm²": {"150 K": 5.5e-13, "450 K": 1.5e-13}, "its_activation_energy_near_300_K_eV": -0.03}}, "agreement_between_methods": {"the_level_lies": {"in the gap's lower half": "HSE06, DD-r²SCAN, HISS and r²SCAN"}, "the_lower_barrier_on_the_curves_is": {"the hole's": "HSE06, DD-r²SCAN, HISS and r²SCAN"}, "the_electron's_capture_is": {"inverted": "HSE06, DD-r²SCAN, HISS and r²SCAN"}, "the_hole's_capture_is": {"not inverted": "HSE06 and r²SCAN", "inverted": "DD-r²SCAN and HISS"}, "range_of_λ_among_the_hybrids_as_percent_of_its_mean": 10}, "atoms_in_HSE06": {"orbital_that_takes_the_carrier": "By Löwdin's projections at x = 0.5 and one k-point, which can make like atoms differ, it has 53% on O1 (mostly p) and 28% on N4 (mostly p), and 4% on the half of the atoms that is furthest from the defect.", "bonds_and_near_distances_that_change_most_Å_from_0_to_-1": ["Si4–O1 2.491 → 1.919", "Si4–N6 1.738 → 1.967", "O1–N4 2.22 → 2.42", "Si7–N7 1.735 → 1.781", "N4–Si5 1.771 → 1.733", "Si6–N4 1.771 → 1.733", "Si1–O1 1.632 → 1.600"], "columns": "atom | place at x = 0, in Å from the defect's middle | move to x = 1, in Å | moments at x = 0 and 1, in μB | Bader charges likewise", "nearest_atoms": ["Si1 | -0.46 0.35 0.00 | -0.20 0.13 0.00 | 0.02 0.00 | 3.21 3.21", "O1 | -1.87 1.17 0.00 | -0.13 0.18 0.00 | 0.61 0.00 | -1.12 -1.66", "O2 | 1.93 -1.34 0.00 | 0.01 -0.01 0.00 | 0.00 0.00 | -1.69 -1.69", "Si2 | 1.59 -2.95 0.00 | 0.00 0.00 0.00 | 0.00 0.00 | 3.23 3.23", "Si3 | 3.38 -0.56 0.00 | 0.00 0.00 0.00 | 0.00 0.00 | 3.22 3.22", "N1 | -1.03 -1.27 0.00 | -0.05 0.07 0.00 | 0.04 0.00 | -2.37 -2.39", "N2 | 0.34 0.82 -1.46 | -0.08 0.04 0.01 | 0.00 0.00 | -2.39 -2.39", "N3 | 0.34 0.82 1.46 | -0.08 0.04 -0.01 | 0.00 0.00 | -2.39 -2.39", "N4 | -0.60 3.00 0.00 | 0.19 0.19 0.00 | 0.24 0.00 | -2.18 -2.38", "Si4 | -2.26 3.63 0.00 | 0.09 -0.37 0.00 | 0.01 0.00 | 3.19 3.19", "N5 | -4.51 1.18 0.00 | -0.07 0.01 0.00 | 0.01 0.00 | -2.37 -2.37", "Si5 | 0.22 2.55 -1.50 | 0.04 0.05 0.02 | 0.01 0.00 | 3.19 3.19", "Si6 | 0.22 2.55 1.50 | 0.04 0.05 -0.02 | 0.01 0.00 | 3.19 3.19", "N6 | -2.02 5.35 0.00 | -0.01 -0.13 0.00 | 0.00 0.00 | -2.39 -2.33", "N7 | -0.60 7.76 0.00 | -0.02 -0.05 0.00 | 0.00 0.00 | -2.39 -2.38", "Si7 | -0.43 6.04 0.00 | -0.04 -0.10 0.00 | 0.00 0.00 | 3.19 3.17", "N8 | -2.03 5.38 -2.91 | 0.01 0.00 -0.01 | 0.00 0.00 | -2.39 -2.39", "N9 | -2.03 5.38 2.91 | 0.01 0.00 0.02 | 0.00 0.00 | -2.39 -2.39"]}, "curves_in_HSE06": {"columns": "x | Q in u½Å | the cell's energy in eV above its own minimum, of O_N–O_i(0) | of O_N–O_i(-1). Brackets mark a point that the curve leaves out, as one charge's electrons are changing their state there or before it, and a dash one that wasn't obtained.", "points": ["-1.06 | -3.30 | 2.613 | 5.909", "-0.80 | -2.49 | 1.415 | 4.276", "-0.54 | -1.69 | 0.619 | 3.005", "-0.30 | -0.92 | 0.173 | 2.057", "0.00 | 0.00 | 0.000 | 1.224", "0.25 | 0.78 | 0.105 | 0.716", "0.50 | 1.56 | 0.382 | 0.346", "0.75 | 2.33 | 0.763 | 0.098", "1.00 | 3.11 | (1.009) | 0.000", "1.31 | 4.08 | (1.173) | 0.230", "1.48 | 4.61 | (1.552) | 0.651", "1.66 | 5.17 | (2.324) | 1.465", "1.82 | 5.66 | (3.501) | 2.677"]}, "host_crystal": {"primitive_cell_Å": ["0.0000 0.0000 -2.9061", "3.8027 -6.5865 0.0000", "-7.6055 0.0000 0.0000"], "supercell_matrix": [[0, 2, 1], [0, 1, -1], [-4, -1, 0]], "nearest_image_Å": 13.2, "means_over_directions_in_r²SCAN": {"optical_permittivity": 4.02, "static_permittivity": 7.75, "mean_longitudinal_optical_phonon_meV": 130}, "masses_of_one_band_and_valley_in_HSE06": {"electron": {"density_of_states": 0.71, "harmonic_mean": 0.47}, "hole": {"density_of_states": 1.0, "harmonic_mean": 0.96}}}, "run_times": ["HSE06 relaxation and search for lower electronic states in our DFT code, 3 runs (169 atoms): 17 to 51 s each on one H100.", "HSE06 in our DFT code: both charges' relaxations, the points of both curves, and the searches for lower electronic states (169 atoms): 135 s on one H100.", "HSE06 relaxation of the perfect supercell, and band edges in the primitive cell, in our DFT code (168 atoms): 12 s on one H200.", "HSE06 electron–phonon couplings with the band edges in our DFT code (169 atoms): 80 s on one H100.", "DD-r²SCAN in our DFT code: both charges' relaxations, the points of both curves, and the searches for lower electronic states (169 atoms): 231 s on one H100.", "DD-r²SCAN relaxation of the perfect supercell, and band edges in the primitive cell, in our DFT code (168 atoms): 16 s on one H200.", "HISS in our DFT code: both charges' relaxations, the points of both curves, and the searches for lower electronic states (169 atoms): 207 s on one H100.", "HISS relaxation of the perfect supercell, and band edges in the primitive cell, in our DFT code (168 atoms): 27 s on one H200.", "r²SCAN in our DFT code: both charges' relaxations, the points of both curves, and the searches for lower electronic states (169 atoms): 735 s on 32 vCPUs (AMD EPYC 9755).", "r²SCAN relaxation of the perfect supercell, and band edges in the primitive cell, in our DFT code (168 atoms): 9 s on 32 vCPUs (AMD EPYC)."]}